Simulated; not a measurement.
{"formula": "SrCoSn2", "space_group": "Cmcm", "property": "magnetic moments under pressure", "method": {"name": "r²SCAN, from cells of slightly less and more volume with the shape and atoms relaxed, at 0 K", "program": "dft", "known_error": "In our tests of r²SCAN on three strongly magnetic metals, the net moment's fall with pressure was within 12% of the measured one in two of them, but three times too small in YFe₂, and in 29 crystals whose d ln m/d ln V was 1 or more, another meta-GGA found no magnetic order in half, and typically differed by a factor of two in the rest."}, "notes": ["The values leave out spin–orbit coupling.", "The remaining notes are on the crystal's structure and ground state.", "r²SCAN puts the magnetic metals Cr, Fe and Co too low in energy beside many of their compounds, so one that has been made can seem unstable, most of all where that element is among its competing phases.", "A non-collinear magnetic order, of which none was calculated, may be lower.", "r²SCAN can give a metal moments that are too large, or that the real one lacks, and can choose the wrong order."], "caution": "The crystal's structure or ground state is in some doubt; see the notes after the results.", "values": {"log_moment_slope_with_log_volume": 2.66, "hydrostatic_bulk_modulus_GPa": 49.7}, "structure": {"cell": {"a": 4.231, "b": 11.944, "c": 7.516}, "sites": [["Sr", "4c", 0, 0.057, 0.25], ["Co", "4c", 0, 0.7837, 0.25], ["Sn", "8f", 0, 0.3384, 0.0534]], "relaxed_in": "r²SCAN", "starting_structure": "a guess, made by putting other elements into a known structure and scaling its cell"}, "ground_state": {"method": "r²SCAN", "program": "dft", "energy_above_hull_meV_per_atom": 155, "magnetic_order": "antiferromagnetic"}, "notes_on_the_results": {"notes": ["With 2% less and more volume (steps of 0.02 in ln V), and the shape and atoms relaxed, in the same magnetic order, the pressure changes by +1.04 and −0.95 GPa, which is a bulk modulus of 49.7 GPa. Each 1% of volume changes a by 0.16%, b by 0.57% and c by 0.27%.", "The integral of the spin density's size, which is 0.36 μB per atom, changes by −5.57% when squeezed and by +5.07% when stretched, so d ln m/d ln V is 2.66.", "The remaining notes are on the crystal's structure and ground state.", "Another structure of this formula, one built by analogy with a form of SrNiSn₂, in space group Cmcm too but with its atoms arranged differently, lies 35 meV per atom below the crystal."]}, "run_times": {"this_property": ["r²SCAN relaxation in a fixed cell, 6 runs (16 atoms, 240 k-points, spin-polarised): from 34 s (1 step) to 1.8 min (4 steps) on 16 vCPUs (Intel Xeon), summing to 7.1 min."]}}